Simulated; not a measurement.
{"formula": "Tl3PaSn2S6", "space_group": "C2/m", "property": "band gap", "method": {"name": "HSE06, without phonons or spin–orbit coupling, but for the values that name the coupling", "program": "dft", "known_error": "In our three tests on gaps that end in an empty f level, HSE06 without spin–orbit coupling lay 0 to 1.1 eV above the measured optical gap."}, "notes": ["HSE06's band edges were sought on its k-mesh, at points where the ground state's bands lie at or near their edges, and where its own levels pointed to a narrower gap. So a place that symmetry doesn't fix is usually taken from those bands, and is only rough.", "The change that spin–orbit coupling makes to the gap is from HSE06 made self-consistent with it.", "Coordinates of k are in the reciprocal axes of the conventional cell.", "The remaining notes are on the crystal's structure and ground state.", "Few compounds of Pa have been made, so a missing competing phase is likelier than usual."], "structure": {"cell": {"a": 7.205, "b": 12.347, "c": 7.585, "beta": 107.84}, "sites": [["Tl", "2a", 0, 0, 0], ["Tl", "4g", 0, 0.3284, 0], ["Pa", "2d", 0, 0.5, 0.5], ["Sn", "4h", 0, 0.1672, 0.5], ["S", "4i", 0.2635, 0, 0.7109], ["S", "8j", 0.2201, 0.3446, 0.7]], "relaxed_in": "r²SCAN+rVV10", "starting_structure": "a calculated one from the Alexandria database"}, "values": {"band_gap_eV": 1.81, "gap_type": "indirect", "valence_top_at": "near k = (0.39, 0.39, 0.21)", "conduction_bottom_at": "zone-boundary point k = (0.5, 0.5, −0.5)", "least_direct_gap_eV": 1.92, "least_direct_gap_at": "zone-boundary point k = (0.5, 0.5, −0.5)", "band_gap_with_spin_orbit_eV": 1.68, "least_direct_gap_with_spin_orbit_eV": 1.8}, "ground_state": {"method": "r²SCAN+rVV10", "program": "dft", "energy_above_hull_meV_per_atom": 0, "band_gap_eV": 1.33, "band_gap_with_spin_orbit_eV": 1.2, "magnetic_order": "none"}, "run_times": {"this_property": ["HSE06 single point with band energies, 2 runs (12 atoms): 58 s (18 k-points, bands at 4 k-points) and 3.7 min (63 k-points, bands at 9 k-points) on 16 vCPUs.", "HSE06+SOC single point with band energies (12 atoms, 18 k-points, bands at 4 k-points): 6.0 min on 16 vCPUs (AMD EPYC).", "Together these used 2.8 vCPU-hours."]}}